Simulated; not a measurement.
{"formula": "C11H8BrNO3", "space_group": "P-1", "property": "band gap", "method": {"name": "HSE06, without phonons or spin–orbit coupling, but for the values that name the coupling", "program": "dft", "known_error": ""}, "notes": ["Coordinates of k are in the reciprocal axes of the conventional cell."], "values": {"band_gap_eV": 2.59, "gap_type": "indirect, but nearly direct", "valence_top_at": "zone-boundary point k = (0.5, −0.5, 0)", "conduction_bottom_at": "zone-boundary point k = (0.5, 0.5, −0.5)", "least_direct_gap_eV": 2.6, "least_direct_gap_at": "zone-boundary point k = (0.5, 0.5, −0.5)", "band_gap_with_spin_orbit_eV": 2.59}, "structure": {"cell": {"a": 4.003, "b": 11.311, "c": 11.329, "alpha": 93.24, "beta": 95.74, "gamma": 90.49}, "sites": [["C", "2i", 0.025, 0.0828, 0.2111], ["C", "2i", 0.027, 0.5917, 0.751], ["C", "2i", 0.046, 0.2016, 0.1899], ["C", "2i", 0.0743, 0.7067, 0.7315], ["C", "2i", 0.1426, 0.9682, 0.6916], ["C", "2i", 0.1446, 0.4452, 0.1483], ["C", "2i", 0.1874, 0.9981, 0.1405], ["C", "2i", 0.2081, 0.2363, 0.0882], ["C", "2i", 0.229, 0.1525, 0.6044], ["C", "2i", 0.2543, 0.351, 0.0676], ["C", "2i", 0.3662, 0.2614, 0.6768], ["H", "2i", -0.0385, 0.8245, 0.4659], ["H", "2i", 0.111, 0.5223, 0.6915], ["H", "2i", 0.1736, 0.3096, 0.7203], ["H", "2i", 0.1999, 0.7322, 0.6566], ["H", "2i", 0.2978, 0.1676, 0.0291], ["H", "2i", 0.3812, 0.3775, -0.0073], ["H", "2i", 0.4244, 0.101, 0.5663], ["H", "2i", 0.4226, 0.7566, 0.2591], ["O", "2i", 0.062, 0.0823, 0.6844], ["O", "2i", 0.198, 0.5507, 0.1341], ["O", "2i", 0.329, 0.9162, 0.6291], ["N", "2i", 0.3298, 0.9267, 0.0889], ["Br", "2i", 0.4693, 0.6316, 0.435]], "relaxed_in": "r²SCAN+rVV10", "starting_structure": "a measured one from the Crystallography Open Database"}, "ground_state": {"method": "r²SCAN+rVV10", "program": "dft", "energy_above_hull_meV_per_atom": 356, "band_gap_eV": 1.57, "magnetic_order": "none"}, "notes_on_the_results": {"notes": ["At their nearest, the two edges' k-points lie 0.28 Å⁻¹ apart.", "Spin–orbit coupling doesn't change the gap in r²SCAN on this structure, and so is taken not to change HSE06's."]}, "run_times": {"this_property": ["HSE06 single point with band energies (48 atoms, 20 k-points, bands at 5 k-points): 56 s on 32 vCPUs (Intel Xeon).", "r²SCAN single point, 2 runs (48 atoms): 12 s (20 k-points) and 22 s (90 k-points) on 16 vCPUs (Intel Xeon).", "r²SCAN single point with band energies, 2 runs (48 atoms, 20 k-points): 14 s (bands at 69 k-points) and 21 s (bands at 92 k-points) on 16 vCPUs.", "r²SCAN+SOC single point with band energies (48 atoms, 20 k-points, with a search for the band edges over many further k-points): 19 s on 16 vCPUs (AMD EPYC).", "Together these used 53 vCPU-minutes.", "Of these, the runs added for a study of the band edges with spin–orbit coupling (methods run: r²SCAN, r²SCAN+SOC) used 23 vCPU-minutes.", "A calculation may also rest on runs that weren't added for it."]}}